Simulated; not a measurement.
{"formula": "CuAuIn2", "space_group": "Amm2", "property": "Mössbauer parameters", "of": {"nucleus": "197Au"}, "method": {"name": "r²SCAN", "program": "dft", "known_error": "Those of linear gold(I) were 11 to 38% too small, and those of square-planar gold(III) up to 1.9 mm/s off, most of all where the measured one is near zero."}, "notes": ["Spin–orbit coupling is left out, which can move the gradients at and beside Au and In. In our tests it moved some heavy elements' by next to nothing, and Bi's in Bi₂Se₃ by over half.", "The line was fitted to shifts from −1.47 to +2.45 mm/s, so one outside that range may be further off."], "structure": {"cell": {"a": 4.163, "b": 3.651, "c": 10.235}, "sites": [["Cu", "2a", 0, 0, 0], ["Au", "2b", 0.5, 0, 0.1593], ["In", "2a", 0, 0, 0.7386], ["In", "2b", 0.5, 0, 0.4364]], "relaxed_in": "r²SCAN", "starting_structure": "a calculated one from the Alexandria database"}, "values": {"sites": {"Au": {"isomer_shift_mm_per_s": null, "quadrupole_splitting_mm_per_s": 1.94, "Vzz_1e21_V_per_m2": 18.3, "asymmetry": 0.1, "Vzz_axis": "along b"}}}, "ground_state": {"method": "r²SCAN", "program": "dft", "energy_above_hull_meV_per_atom": 116, "magnetic_order": "none"}, "notes_on_the_results": {"notes": ["The parameters are for atoms at rest. Velocities are for the γ ray of 77.3 keV. The splitting has the sign of eQVzz, for the ground level's tabulated quadrupole moment Q of +547 mb (Stone, IAEA, INDC(NDS)-0833, 2021).", "At Au the isomer shift comes out as +3.91 mm/s.", "By Löwdin's projections in the DFT code, Au's d orbitals hold 9.63 electrons, and dxy + dx²−y² − (dxz + dyz)/2 − dz² is −0.02, with z along the axis of Vzz. These counts move charge from anions to cations, so they compare only between sites with like neighbours, and to about 0.03 electron. A positive imbalance makes Vzz more positive, but uneven p orbitals, which aren't counted, often outweigh it.", "The isomer shift is against a source in Pt, from the density at the nucleus by a straight line that is fitted to the measured shifts of 12 sites. It misses those by nearly a fifth of their range, so the shift isn't given as a value.", "The remaining notes are on the crystal's structure and ground state.", "The crystal's relaxation began in space group Pm with 4 atoms in the primitive cell, and ended within 0.03 Å of the higher symmetry of space group Amm2."]}, "run_times": {"this_property": ["r²SCAN single point with electric field gradients (4 atoms, 12,958 k-points): 95 s on 16 vCPUs (Intel Xeon).", "r²SCAN single point with electric field gradients on a coarser k-mesh as a check (4 atoms, 4,928 k-points): 2.0 min on 4 vCPUs (Intel Xeon).", "r²SCAN single point (4 atoms, 2,808 k-points): 26 s on 16 vCPUs (AMD EPYC).", "Together these used 40 vCPU-minutes."]}}